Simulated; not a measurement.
{"formula": "Cd2PtI8", "space_group": "C2/m", "property": "relaxed structure and formation energy", "method": {"name": "r²SCAN+rVV10", "program": "our DFT code", "known_error": "On crystals of molecules or chains in our tests, it missed measured formation enthalpies by 0.07 eV per atom and volumes by 3% on average. Its competing phases and elements may have used any of our builds. Put on one zero, their energies agreed within 0.13 meV per atom in nine of ten, but about one magnetic run in fifty ended in another state."}, "notes": ["The values with spin–orbit coupling rest on a further run, with no atom moved. All the others leave it out. In our tests on six compounds, our DFT code and VASP differed by 0.01 eV per atom on average in the coupling's effect on the formation energy.", "The hull is built from a list of measured and predicted phases of these elements, in the same method. Most of those were relaxed by a learned potential and then loosely by DFT, which in a few left the potential's cell as it was.", "In our tests the cohesive energies of 22 transition metals missed by 0.4 eV per atom on average, and a compound carries its elements' errors in proportion.", "A label such as I1 counts that element's sites, in the structure's order.", "The formation energy is relative to hcp Cd, fcc Pt and solid I₂.", "Our list of phases has no other structure of this formula, so none was compared.", "In our tests on compounds of Rh, Ir, Pd, Pt or Au with oxygen or a halogen, the gap in r²SCAN+rVV10 was typically 30 to 50% narrower than HSE06's, which may itself be too wide.", "With spin–orbit coupling a gap in r²SCAN+rVV10 is usually too narrow, so it needn't be nearer the real one than the gap without."], "structure": {"cell": {"a": 14.747, "b": 7.974, "c": 7.19, "beta": 93.23}, "sites": [["Cd", "4i", 0.1574, 0, 0.4704], ["Pt", "2a", 0, 0, 0], ["I", "4i", 0.1656, 0, 0.8602], ["I", "4i", 0.3359, 0, 0.3848], ["I", "8j", 0.0604, 0.241, 0.2412]], "relaxed_in": "r²SCAN+rVV10", "before_relaxation": {"source": "a calculated one from the Alexandria database", "space_group": "C2/m", "cell": {"a": 15.315, "b": 8.604, "c": 7.332, "beta": 93.59}, "sites": [["Cd", "4i", 0.1597, 0, 0.459], ["Pt", "2a", 0, 0, 0], ["I", "4i", 0.1568, 0, 0.8479], ["I", "4i", 0.3389, 0, 0.4279], ["I", "8j", 0.0636, 0.2254, 0.2357]]}}, "values": {"formation_energy_eV_per_atom": -0.415, "energy_above_hull_meV_per_atom": 48, "cohesive_energy_eV_per_atom": 2.27, "band_gap_eV": 1.2, "gap_is_direct": false, "least_direct_gap_eV": 1.35, "density_g_per_cm3": 5.65, "volume_Å3_per_atom": 38.38, "magnetic_order": "none", "formation_energy_with_spin_orbit_eV_per_atom": -0.399, "band_gap_with_spin_orbit_eV": 0.9, "least_direct_gap_with_spin_orbit_eV": 1.09, "dimensions_of_bonding": 1, "is_polar": false, "nearest_neighbours_Å": {"Pt–I": 2.69, "Cd–I": 2.74}, "neighbours": {"Cd": "4 I (1 at 2.74, 1 at 2.80 and 2 at 2.86 Å) [CdI₄, with angles of 84, 104, 109 and 125°]", "Pt": "6 I (2 at 2.69 and 4 at 2.71 Å) [PtI₆ octahedron]", "I1": "1 Pt at 2.69 Å and 1 Cd at 2.80 Å (Pt–I–Cd 113°)", "I2": "1 Cd at 2.74 Å", "I3": "1 Pt at 2.71 Å and 1 Cd at 2.86 Å (Pt–I–Cd 92°)"}, "shortest_distances_of_other_pairs_Å": {"Cd–Pt": 3.99}, "lowest_mixture_of_other_formulas": [{"formula": "CdI2", "space_group": "P6_3mc", "share_of_atoms": 0.545, "formation_energy_eV_per_atom": -0.71, "structure_is_from": "the Materials Project"}, {"formula": "PtI4", "space_group": "Pbca", "share_of_atoms": 0.455, "formation_energy_eV_per_atom": -0.167, "structure_is_from": "the Materials Project"}], "energy_above_that_mixture_meV_per_atom": 48}, "notes_on_the_results": {"notes": ["DFT reaches this structure both by itself and after a learned potential has taken the relaxation's first steps. No distortion of lower symmetry was looked for, except any that an order of spins or orbitals brings, so the crystal may be unstable against one.", "Through its 4 I, Cd shares an edge with 1 Pt, and a corner with 1 Pt. Through its 6 I, Pt shares edges with 2 Cd, and corners with 2 Cd.", "The strongest bonds, judged by their lengths, form chains, and the shortest contact between those is I–I at 3.66 Å.", "No moments survive from a start with parallel spins.", "The band gap is indirect, from Γ to the zone-boundary point k = (1, 0, 0). The least direct gap lies at a point near k = (0.57, 0, −0.08). Here k is in the reciprocal axes of the conventional cell."]}, "run_times": {"relaxation_and_ground_state": ["The learned potential PET-MAD, first guess at the structure, which DFT may not use (11 atoms): 13 s on 4 vCPUs (AMD EPYC).", "Our DFT code, r²SCAN+rVV10 single point, 3 runs (11 atoms): from 19 s (18 k-points) to 32 s (24 k-points, spin-polarised) on 4 vCPUs (Intel Xeon), summing to 73 s.", "Our DFT code, r²SCAN+rVV10 relaxation, 4 runs (11 atoms): from 5 s (18 k-points, 4 steps) to 21 s (24 k-points, 9 steps) on 16 vCPUs, summing to 50 s.", "Our DFT code, r²SCAN+rVV10 single point with band energies, 3 runs (11 atoms, 30 k-points): from 5 s (bands at 35 k-points) to 11 s (bands at 25 k-points) on 16 vCPUs, summing to 22 s.", "Our DFT code, r²SCAN+rVV10+SOC single point with band energies, 2 runs (11 atoms, 18 k-points): 10 s (with a search for the band edges over many further k-points) and 22 s (bands at 13 k-points) on 16 vCPUs.", "Together these used 33 vCPU-minutes."]}}